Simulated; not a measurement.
{"formula": "CaLaCuS3", "space_group": "Pnma", "property": "refractive index and optical absorption", "method": {"name": "r²SCAN by independent particles, moved to HSE06's gap, without excitons, local fields, phonons or spin–orbit coupling", "program": "dft", "known_error": "In our tests on 54 crystals with direct gaps over 1.2 eV, it missed the refractive index measured below the gap by 3% on average, while Abbe numbers were about a quarter too high, and absorption near the edge was often only half the measured."}, "notes": ["r²SCAN misplaces the f levels of La, so the transitions from or to them are unreliable.", "The onsets share the error of HSE06's gap. In our tests on 80 compounds of Cu or Ag, HSE06 missed the measured gap by 0.35 eV on average, and was usually too narrow.", "The remaining notes are on the crystal's structure and ground state.", "r²SCAN puts Cu's and Ag's filled d levels too high, so such a compound's gap is typically 0.6 to 1.1 eV too narrow, and can close."], "caution": "Some of these results are doubtful; see the notes after them.", "structure": {"cell": {"a": 11.117, "b": 4.007, "c": 11.462}, "sites": [["Ca", "4c", 0.1759, 0.25, 0.0106], ["La", "4c", 0.0128, 0.25, 0.6831], ["Cu", "4c", 0.2543, 0.25, 0.287], ["S", "4c", 0.1202, 0.25, 0.4421], ["S", "4c", 0.2807, 0.25, 0.6883], ["S", "4c", 0.4446, 0.25, 0.3673]], "relaxed_in": "r²SCAN", "starting_structure": "a calculated one from the Open Quantum Materials Database"}, "values": {"refractive_index_at_long_wavelengths": 2.58, "electronic_permittivity": 6.64, "refractive_index_at_589_nm": 2.85, "refractive_index_at_589_nm_by_polarisation": {"along a": 2.83, "along b": 2.8, "along c": 2.93}, "birefringence_at_long_wavelengths": 0.026, "birefringence_at_589_nm": 0.132, "abbe_number": null, "onset_of_direct_absorption_at_1_per_μm_eV": 2.22, "onset_above_band_gap_eV": 0.29, "onset_of_direct_absorption_at_10_per_μm_eV": 3.36, "direct_absorption_at_589_nm_per_μm": 0.26, "efficiency_of_an_ideal_solar_cell_0.5_μm_thick_by_direct_absorption_percent": 16.5}, "ground_state": {"method": "r²SCAN", "program": "dft", "energy_above_hull_meV_per_atom": 25, "magnetic_order": "none"}, "notes_on_the_results": {"notes": ["Every transition is moved up by 0.60 eV, which makes the least direct gap 1.93 eV, as in HSE06. That is also its band gap.", "The transition across r²SCAN's least direct gap, at Γ, is forbidden or nearly so: its Kane energy 2|p|²/m is under 0.01 eV. The first transition at that point whose mean Kane energy is 1 eV or more lies 1.51 eV higher.", "Some polarisation reaches 1 per μm at 2.19 eV, and at 2.35 eV all of them do, a spread of 0.15 eV. By axis, it is first reached at 2.28 eV along a, 2.35 eV along b and 2.19 eV along c.", "Up to 9 eV, the mean ε₂, smoothed, has peaks of 7.0 at 4.0 eV and 8.0 at 7.7 eV.", "Light of 589 nm lies above the direct gap, so the index there is the real part of a complex one, which we haven't tested and which can change fast with the wavelength. The mean index rises by 0.1889 from 656 to 486 nm, for an Abbe number of 9.8, which doesn't count, since the crystal absorbs at or near those wavelengths.", "Sunlight (AM1.5G) offers 16.2 mA/cm² above the band gap of 1.93 eV, of which a film 500 nm thick on a mirror, with no reflection at its front, absorbs 11.1. With only the radiative loss of a perfect absorber with that gap, a film's efficiency would be 16.5%."]}, "run_times": {"this_property": ["HSE06 single point with band energies (24 atoms, 32 k-points, bands at 1 k-point): 45 s on 32 vCPUs (AMD EPYC).", "r²SCAN single point with independent-particle optics, 2 runs (24 atoms, 32 k-points): 38 s (1 k-point for the optics, 102 empty bands) and 25 min (165 empty bands) on 4 vCPUs (AMD EPYC).", "Together these used 2.1 vCPU-hours."]}}